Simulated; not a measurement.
{"material": "amorphous SiO₂/largely crystalline HfO₂ with an oxide layer of 75% Mg and 25% Y", "family": "dipole layers between amorphous silica and largely crystalline hafnia", "design": {"dopant": "Mg", "codopant": "Y", "share": 25}, "added_cations_1e14_per_cm2": {"Mg": 5.44, "Y": 1.81}, "method": "Learned potentials made this structure. NEP89 quenched the two films, and PET-MAD relaxed them, and then, with every mass set to 25 u, melted the middle of the stack at 5000 K, held it at 3200 K for 4.5 ps, cooled it to 1400 K in 9 ps and then to 100 K, and relaxed it. r²SCAN at 500 eV (PAW, Γ point, dipole correction) then relaxed it for up to 12 steps, towards 0.12 eV/Å. Atoms tagged 0 stayed where the potentials put them, and those tagged 2 moved as one body. The undoped stacks' and crystalline oxides' values were calculated beforehand in the DFT code, with the same PAW files. A threshold shift is the vacuum step of a blank, which is the same stack with a layer of HfO₂, less this stack's.", "check_against_measurements": "This method missed its check: for six elements, differences between mean shifts were 0.32 V off, where 0.25 was allowed and predicting no change gives 0.44. That supports a large change's direction, and not its size. The other quantities are unchecked. Measured with Y alone, in other stacks: −0.14 V for 0.1 nm of its oxide, and −0.22 V for 0.7 nm (Zheng et al., IEEE Transactions on Electron Devices, 2022).", "limits": "There is no silicon channel, gate metal or fixed charge, and the layer was put at the interface by hand. The potentials have no explicit long-range electrostatics. PET-MAD's energies favour large dipoles more than r²SCAN's do, so it probably exaggerates differences between layers. The slab's free faces can set its gap. The melt's height is fixed by an assumed volume for each oxide, which the added thickness mostly repeats.", "note": "This is one small glass. Its step scatters from glass to glass by 0.6 to 1.2 V, depending on the layer, so only the mean of many is a prediction. A state's shares are as the DFT code divides it among the atoms, and another division would give other shares.", "zero_of_the_shifts": "The blank only adds HfO₂ to HfO₂, which should shift nothing, yet its vacuum step lies 0.26 ± 0.05 V from that of the stack with no layer, for an unknown cause. So the zero of these shifts is unsure by about that much, and those from the blank were mostly more negative than the measured ones.", "threshold_shift_of_all_cells_V": {"mean": -0.3, "standard_error": 0.068, "cells": 128, "mean_from_the_stack_with_no_layer": -0.035}, "r2SCAN": {"vacuum_step_hafnia_less_silica_eV": -1.647, "slab_gap_eV": 4.048, "highest_filled_state_shares": {"O": 0.95, "Si": 0.03, "Hf": 0.0, "Mg": 0.01, "Y": 0.01}, "lowest_empty_state_shares": {"O": 0.4, "Si": 0.0, "Hf": 0.6, "Mg": 0.0, "Y": 0.0}, "threshold_shift_V": 0.259, "largest_force_left_eV_per_angstrom": 0.073, "dopants": {"Mg": {"effective_coordination_number": 3.99, "oxygen_bond_angstrom": 1.996, "share_of_its_oxygens_on_Si": 0.39, "share_of_its_oxygens_on_Hf": 0.83}, "Y": {"effective_coordination_number": 5.4, "oxygen_bond_angstrom": 2.253, "share_of_its_oxygens_on_Si": 0.64, "share_of_its_oxygens_on_Hf": 0.55}}, "Si_O_Si_bridges": 41, "oxygens_on_one_Si": 14, "O_O_bonds": 0}, "structure_from_the_learned_potentials": {"cell_angstrom": [10.5, 10.5, 28.0], "elements": "O O O Si O O Si Si O O O O O O Si O O Si Si O O O Si O O Si Si Si Si O O O Si Si O O O O O O O O O Si O Si O O O O O O Si Si Si O Si O Si O Si O O Si O Si Si O O O O O O O Hf O O O Hf O O O Hf O O O O Hf Hf Hf O Hf Hf Hf O Hf Hf O Hf O Hf Hf O O O Hf Hf O O O O O Hf O O O Hf O O O Hf Hf O Hf O Hf Hf O O O O O O O O O Hf O O O O O O O Mg Mg Mg O O O Mg Mg O O Y O O Mg Y O O", "tags": "00101011101100111000011000001111010101111000110011001100011111110000110021212221121112122211212111211121221221111212221222212111111222112222121211111111111111111", "positions_angstrom": [[1.993, 1.491, 8.694], [4.124, 2.274, 7.297], [2.011, 10.272, 11.41], [9.264, 4.665, 5.773], [8.571, 9.009, 9.866], [5.684, 2.677, 5.266], [4.555, 10.001, 9.371], [3.27, 0.91, 11.608], [8.375, 1.016, 10.182], [8.797, 4.752, 7.327], [0.293, 9.397, 13.472], [1.542, 5.814, 9.474], [2.145, 7.383, 7.757], [10.11, 0.345, 8.449], [5.921, 5.858, 9.508], [8.818, 8.169, 14.825], [3.26, 3.661, 9.55], [0.971, 0.713, 7.687], [4.201, 2.12, 5.691], [4.209, 0.537, 5.329], [8.827, 8.846, 5.782], [4.418, 0.41, 12.659], [8.687, 10.409, 9.055], [0.707, 1.694, 6.404], [6.186, 9.282, 5.762], [2.077, 8.446, 6.524], [9.853, 7.606, 6.092], [4.667, 9.713, 6.15], [4.765, 0.119, 14.213], [4.356, 5.97, 9.09], [6.302, 5.548, 11.075], [6.538, 4.691, 8.605], [0.854, 7.152, 8.722], [6.964, 6.404, 12.283], [7.365, 2.613, 7.396], [3.532, 5.52, 11.369], [4.688, 10.034, 7.738], [3.468, 8.866, 9.805], [2.389, 7.776, 11.992], [0.86, 8.314, 9.878], [4.027, 9.211, 14.612], [10.065, 7.369, 7.719], [2.804, 2.816, 5.118], [7.881, 3.848, 8.314], [4.068, 0.87, 10.156], [8.48, 2.434, 11.005], [1.689, 9.894, 7.129], [1.978, 3.761, 7.395], [8.352, 5.857, 12.932], [6.659, 7.265, 9.163], [3.549, 8.567, 5.849], [7.71, 10.076, 7.786], [3.078, 5.259, 9.829], [2.54, 6.214, 12.429], [2.926, 2.761, 8.264], [8.186, 3.61, 5.1], [1.425, 3.113, 6.01], [5.993, 9.643, 10.014], [10.41, 8.268, 14.496], [0.357, 6.728, 14.25], [7.08, 8.458, 10.176], [7.3, 2.524, 12.071], [6.384, 0.209, 14.414], [2.155, 8.774, 10.763], [9.304, 6.249, 5.356], [7.235, 2.443, 5.774], [7.643, 9.903, 6.175], [7.726, 0.898, 5.484], [8.566, 3.502, 9.738], [2.394, 2.034, 12.307], [0.268, 4.088, 5.439], [0.856, 7.983, 5.541], [8.175, 4.805, 22.848], [7.105, 7.922, 11.701], [1.631, 3.053, 22.472], [4.103, 1.178, 15.289], [8.173, 1.306, 22.843], [0.159, 10.054, 21.086], [9.546, 8.303, 21.373], [8.954, 10.009, 17.041], [6.185, 2.637, 17.957], [0.157, 3.055, 21.085], [7.751, 6.3, 15.159], [3.196, 6.342, 13.962], [9.402, 4.723, 19.057], [2.882, 10.06, 20.889], [6.734, 8.069, 18.661], [1.632, 10.054, 22.474], [1.632, 6.552, 22.468], [6.882, 6.553, 22.476], [6.261, 5.412, 16.217], [2.739, 6.667, 18.726], [4.298, 8.305, 21.37], [2.5, 10.018, 18.858], [2.926, 8.306, 22.84], [7.916, 9.926, 18.765], [8.067, 6.527, 18.784], [4.05, 8.302, 19.203], [6.878, 3.053, 22.472], [0.817, 2.853, 17.114], [7.989, 3.121, 18.803], [1.891, 6.37, 15.533], [0.483, 1.304, 22.9], [1.304, 1.14, 15.151], [2.926, 4.803, 22.838], [9.545, 1.304, 21.372], [4.716, 1.356, 17.335], [5.734, 8.307, 22.9], [5.408, 3.052, 21.082], [0.967, 0.103, 17.742], [8.789, 1.247, 19.22], [3.896, 3.201, 16.867], [5.194, 8.528, 17.415], [2.884, 6.555, 20.884], [1.503, 8.253, 18.869], [5.41, 6.555, 21.086], [4.293, 1.303, 21.372], [0.485, 4.806, 22.898], [6.843, 4.916, 18.893], [8.133, 10.054, 20.889], [6.881, 10.054, 22.472], [9.544, 4.804, 21.373], [8.176, 8.304, 22.846], [5.265, 4.479, 17.614], [0.485, 8.301, 22.899], [10.211, 4.514, 16.909], [10.18, 1.273, 16.502], [3.634, 9.939, 17.181], [1.307, 5.859, 17.48], [3.91, 1.112, 19.139], [6.226, 10.374, 17.596], [8.132, 6.554, 20.89], [0.16, 6.553, 21.078], [5.733, 4.804, 22.897], [9.164, 1.145, 14.705], [3.68, 7.01, 16.8], [4.297, 4.803, 21.368], [5.732, 1.303, 22.899], [2.879, 3.049, 20.885], [2.924, 1.305, 22.848], [4.082, 5.157, 19.1], [8.13, 3.057, 20.888], [9.233, 8.345, 19.21], [5.412, 10.055, 21.08], [4.785, 7.401, 14.614], [2.299, 2.81, 15.76], [7.563, 1.574, 13.676], [6.161, 6.492, 13.682], [9.06, 4.727, 15.218], [9.84, 2.577, 11.953], [7.671, 9.633, 15.468], [0.011, 8.706, 17.646], [6.347, 8.067, 15.857], [1.266, 4.502, 15.216], [0.552, 0.98, 13.029], [8.936, 6.486, 17.02], [0.98, 8.443, 15.842], [2.389, 10.009, 15.584], [10.109, 4.606, 13.247], [8.867, 2.881, 17.061], [1.233, 5.345, 12.288]]}, "structure_after_r2SCAN": {"cell_angstrom": [10.5, 10.5, 28.0], "elements": "O O O Si O O Si Si O O O O O O Si O O Si Si O O O Si O O Si Si Si Si O O O Si Si O O O O O O O O O Si O Si O O O O O O Si Si Si O Si O Si O Si O O Si O Si Si O O O O O O O Hf O O O Hf O O O Hf O O O O Hf Hf Hf O Hf Hf Hf O Hf Hf O Hf O Hf Hf O O O Hf Hf O O O O O Hf O O O Hf O O O Hf Hf O Hf O Hf Hf O O O O O O O O O Hf O O O O O O O Mg Mg Mg O O O Mg Mg O O Y O O Mg Y O O", "tags": "00101011101100111000011000001111010101111000110011001100011111110000110021212221121112122211212111211121221221111212221222212111111222112222121211111111111111111", "positions_angstrom": [[1.993, 1.491, 8.694], [4.124, 2.274, 7.297], [1.839, 10.229, 11.342], [9.264, 4.665, 5.773], [8.521, 8.987, 9.862], [5.684, 2.677, 5.266], [4.501, 10.004, 9.369], [3.048, 0.905, 11.53], [8.33, 0.986, 10.154], [8.797, 4.752, 7.327], [-0.099, 9.259, 13.289], [1.491, 5.783, 9.42], [2.145, 7.383, 7.757], [10.11, 0.345, 8.449], [5.838, 5.864, 9.371], [8.367, 8.015, 14.639], [3.252, 3.636, 9.561], [0.971, 0.713, 7.687], [4.201, 2.12, 5.691], [4.209, 0.537, 5.329], [8.827, 8.846, 5.782], [4.14, 0.346, 12.596], [8.684, 10.382, 9.042], [0.707, 1.694, 6.404], [6.186, 9.282, 5.762], [2.077, 8.446, 6.524], [9.853, 7.606, 6.092], [4.667, 9.713, 6.15], [4.383, 0.001, 14.146], [4.261, 5.948, 9.007], [6.118, 5.511, 10.938], [6.526, 4.72, 8.5], [0.854, 7.152, 8.722], [6.709, 6.359, 12.169], [7.365, 2.613, 7.396], [3.37, 5.483, 11.348], [4.688, 10.034, 7.738], [3.432, 8.848, 9.826], [2.267, 7.725, 11.969], [0.805, 8.299, 9.859], [3.624, 9.09, 14.502], [10.065, 7.369, 7.719], [2.804, 2.816, 5.118], [7.881, 3.848, 8.314], [3.957, 0.859, 10.138], [8.311, 2.398, 10.972], [1.689, 9.894, 7.129], [1.978, 3.761, 7.395], [7.998, 5.711, 12.891], [6.561, 7.293, 9.076], [3.549, 8.567, 5.849], [7.71, 10.076, 7.786], [3.018, 5.23, 9.786], [2.268, 6.128, 12.329], [2.926, 2.761, 8.264], [8.186, 3.61, 5.1], [1.425, 3.113, 6.01], [5.944, 9.666, 10.016], [9.954, 8.138, 14.305], [-0.063, 6.609, 14.061], [7.009, 8.453, 10.121], [7.062, 2.447, 11.951], [5.996, 0.072, 14.336], [2.093, 8.739, 10.744], [9.304, 6.249, 5.356], [7.235, 2.443, 5.774], [7.643, 9.903, 6.175], [7.726, 0.898, 5.484], [8.483, 3.507, 9.759], [2.118, 1.992, 12.221], [0.268, 4.088, 5.439], [0.856, 7.983, 5.541], [7.419, 4.638, 22.679], [6.996, 7.862, 11.623], [0.875, 2.886, 22.303], [3.701, 1.054, 15.188], [7.417, 1.139, 22.675], [-0.596, 9.887, 20.918], [8.79, 8.136, 21.205], [8.326, 9.866, 16.878], [5.55, 2.521, 17.786], [-0.598, 2.888, 20.916], [7.288, 6.122, 15.028], [2.802, 6.186, 13.907], [8.742, 4.572, 18.885], [2.127, 9.894, 20.72], [6.069, 7.902, 18.508], [0.876, 9.887, 22.306], [0.876, 6.385, 22.299], [6.127, 6.386, 22.307], [5.732, 5.217, 15.999], [2.111, 6.505, 18.577], [3.542, 8.139, 21.202], [1.828, 9.839, 18.679], [2.17, 8.139, 22.672], [7.27, 9.78, 18.592], [7.414, 6.387, 18.61], [3.378, 8.154, 19.036], [6.123, 2.886, 22.304], [0.279, 2.713, 16.887], [7.343, 2.963, 18.621], [1.403, 6.208, 15.39], [-0.273, 1.138, 22.732], [0.876, 0.968, 15.001], [2.17, 4.636, 22.67], [8.79, 1.137, 21.204], [4.08, 1.235, 17.239], [4.979, 8.14, 22.732], [4.652, 2.886, 20.914], [0.29, -0.059, 17.609], [8.103, 1.089, 19.084], [3.281, 3.077, 16.726], [4.571, 8.398, 17.253], [2.128, 6.388, 20.716], [0.837, 8.068, 18.675], [4.654, 6.388, 20.917], [3.537, 1.136, 21.204], [-0.271, 4.639, 22.729], [6.195, 4.78, 18.704], [7.378, 9.887, 20.721], [6.125, 9.887, 22.304], [8.788, 4.637, 21.204], [7.42, 8.137, 22.677], [4.639, 4.376, 17.421], [-0.271, 8.134, 22.73], [9.653, 4.338, 16.813], [9.645, 1.115, 16.31], [2.985, 9.796, 17.018], [0.724, 5.687, 17.301], [3.199, 0.958, 19.003], [5.56, 10.245, 17.522], [7.376, 6.387, 20.721], [-0.596, 6.386, 20.91], [4.978, 4.637, 22.729], [8.77, 1.009, 14.501], [3.136, 6.81, 16.685], [3.541, 4.636, 21.2], [4.976, 1.136, 22.73], [2.123, 2.882, 20.717], [2.169, 1.138, 22.68], [3.424, 4.978, 18.945], [7.374, 2.89, 20.72], [8.561, 8.188, 19.054], [4.656, 9.888, 20.911], [4.373, 7.268, 14.443], [1.774, 2.682, 15.544], [7.148, 1.438, 13.542], [5.789, 6.477, 13.488], [8.615, 4.573, 15.111], [9.63, 2.552, 11.942], [7.169, 9.39, 15.312], [-0.65, 8.511, 17.455], [5.828, 7.907, 15.767], [0.815, 4.362, 14.992], [0.244, 0.855, 12.865], [8.363, 6.404, 16.877], [0.462, 8.303, 15.687], [1.889, 9.803, 15.36], [9.833, 4.54, 13.147], [8.308, 2.677, 16.932], [0.94, 5.316, 12.103]]}, "run_times": ["melt and quench of 2 cells with the learned potential PET-MAD, 64 runs (161 atoms): 2,203 to 5,291 s each on 4 vCPUs (AMD EPYC, Intel Xeon).", "r²SCAN relaxation, 128 runs (161 atoms): 107 to 1,640 s each on 16 vCPUs (AMD EPYC, Intel Xeon).", "HSE06 single point, 4 runs (161 atoms): 355 to 599 s each on 16 vCPUs (AMD EPYC)."]}